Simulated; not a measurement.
{"step": "Co(tmeda)* → Co(CH3N(CH3)CH2CHN(CH3)CH3)* + H*", "abbreviations": {"tmeda": "tetramethylethylenediamine, C6H16N2"}, "face": "Co(0001)", "about": "Part of a network of reactions for the thermal atomic layer deposition of Co on itself. The slab was cut from the crystal at rev-vdW-DF2's lattice (a = 2.478, c = 4.003 Å), and is 6.0 Å thick, with its lowest 50% of atoms held. It's a magnet in rev-vdW-DF2, with up to 1.7 μB on an atom, and the learned potentials that proposed its structures take no spin. In rev-vdW-DF2's tests of this slab with Cl, CO and an adatom, a finer k-mesh than the energies' moved an energy of adsorption by up to 0.02 eV (1.2%), a wider cell (where the site was the same) by 0.01 eV (0.7%), and more held layers by 0.02 eV (0.9%), where the percentages are of those energies' mean size. r²SCAN+rVV10 makes the clean slab a stronger magnet than rev-vdW-DF2 does (1.80 μB an atom against 1.67), and can stand apart on it: counted from CH₄ and H₂, it puts a C atom 0.67 eV higher, against at most 0.13 on the pure metals without spin.", "method": "Plane-wave PAW DFT in our DFT code. rev-vdW-DF2 made the structures and vibrations, from starts that learned potentials proposed, and r²SCAN+rVV10, optB88-vdW and RPBE are single points on those structures. optB88-vdW is close kin to rev-vdW-DF2, so their agreement shows little, and RPBE has no dispersion, so it binds large fragments too weakly. A star marks what is adsorbed. Each fragment is alone in its cell on a clean face, where a film that grows is crowded and rough. Energies are electronic, with no zero-point energy unless they say so. The slab is Co64, with its lowest 32 atoms held, in a cell of 0.85 nm² by 25 Å, with a dipole correction. Its k-mesh is 2×2 shifted for structures and 3×3 shifted for energies, which are extrapolated from a Gaussian smearing of 0.2 eV. Each energy had a search for lower electronic states. rev-vdW-DF2's also tested for a magnet, and the other methods have spin only where it found one. Wavenumbers are with the slab held still, so by the reduced mass the stretch of a bond to one of its atoms is too low, by up to about half where that atom is much the lighter. Reactants and products are each at their lowest found, and apart, from runs that aren't among those timed here. Atoms count as bonded within 1.22 times the sum of their covalent radii plus 0.1 Å, and hollows of different stacking aren't told apart.", "search": "The learned potential PET-MAD began 18 scans and 40 guesses with the bonds half made, and refined the lowest, which it also tried at 24 other places. Another learned potential climbed from 32 copies of the lowest tops. DFT tried 3 of the lowest paths, and a lower one may exist. Moves between sites and conformers are taken to be faster than the step. One calculator jumped between all these structures, which is the likely cause of any warning on its trajectory's energy.", "known_errors": ["Against 15 barriers of small molecules on Ru, Rh, Ir and NiAl, derived from measurements (three are those of functionals that match molecular beams, one of them RPBE), the mean absolute error was 0.41 eV (46% of the mean size) in rev-vdW-DF2, 0.50 (55%) in r²SCAN+rVV10, 0.35 (39%) in optB88-vdW and 0.16 (18%) in RPBE. On average rev-vdW-DF2 put the 7 from the gas 0.56 eV (77%) too low, the 5 splittings on the surface 0.29 eV (31%) too low and the 3 recombinations 0.28 eV (22%) too high. In rev-vdW-DF2, 29 differences between them of over 0.2 eV (0.87 on average) were 58% off, and 86% had the right sign. So rev-vdW-DF2 missed our pass mark (0.2 eV and 25%, with differences under 50% off and 85% right in sign). RPBE met it. Trends between faces are barely tested. No measured case had a halogen, a precursor or a large ligand, or was on Mo or a silicide.", "In all 26 whole reactions that were checked against tabulated enthalpies (of metal halides, carbonyls and RuO₄), all four methods put the way from the gaseous precursor to the film too far uphill, by a mean 1.6 to 1.9 eV a molecule (47% to 57% of the mean size). Their spread doesn't show this error, and how it's shared among the steps is unknown.", "A random 162 steps were searched again on PET-MAD alone, about three times as hard and from another seed. In rev-vdW-DF2 its top was over 0.1 eV lower (about 14% of a typical barrier) in 24, and that much higher in 11. Only 10 of the lower ones were converged saddles that lead to the products, and those were at most 0.5 eV lower.", "As a test of the program alone, VASP made r²SCAN+rVV10 single points on the same structures for 1099 steps of smaller fragments without spin. Its barriers differed from our DFT code's by a mean 0.004 eV (0.6% of their mean size), and by at most 0.03."], "outcome": "The top is a saddle that was converged on DFT's forces, with a negative curvature along its mode. DFT relaxations from its two sides gave the structures before and after it. Those could stop at 0.05 eV/Å, so either may be a shelf and no true minimum.", "reaction_energy_eV": {"rev-vdW-DF2": 0.38, "r²SCAN+rVV10": 0.5, "optB88-vdW": 0.5, "RPBE": 1.03, "range": "0.65 eV, 108% of their mean size (0.12 eV without RPBE)", "signs": "agree"}, "in_rev-vdW-DF2": {"apart": {"Co(tmeda)*": "Co to 3 Co", "Co(CH3N(CH3)CH2CHN(CH3)CH3)*": "Co to 3 Co; N to 1 Co; C to 1 Co", "H*": "H to 3 Co"}, "along_the_path": {"before": {"eV_against_the_top_on_the_structures_mesh": -1.44, "parting_C14–H15_Å": 1.1, "bonded": "Co to 3 Co"}, "top": {"eV_against_the_top_on_the_structures_mesh": 0.0, "parting_C14–H15_Å": 1.64, "bonded": "Co to 3 Co"}, "after": {"eV_against_the_top_on_the_structures_mesh": -0.63, "parting_C14–H15_Å": 2.99, "bonded": "Co to 3 Co; H to 1 Co"}}, "at_the_top": {"bonds_to_the_slab_Å": {"Co1–Co(s)": [2.32, 2.34, 2.36]}, "own_bonds_Å": {"Co1–N6": 2.32, "C2–N6": 1.47, "N6–C7": 1.47, "N6–C11": 1.49, "Co1–C14": 2.03, "C11–C14": 1.51, "Co1–H15": 1.56, "Co1–N17": 2.1, "C14–N17": 1.44, "N17–C18": 1.47, "N17–C22": 1.47}, "bader_charge_e": 0.29, "bader_charges_e": {"Co1": 0.35, "C2": 0.31, "N6": -0.95, "C7": 0.29, "C11": 0.32, "C14": 0.21, "N17": -1.0, "C18": 0.3, "C22": 0.32}, "work_function_eV": {"clean": 5.21, "with_it": 2.94}, "d_band_centre_of_the_bonded_atoms_when_clean_eV": -1.39, "moment_of_the_cell_μB": {"clean": 106.89, "with_it": 108.07}, "largest_move_of_a_slab_atom_Å": 0.11, "structure_Å": "Co1 0.00 0.00 1.86; C2 0.30 2.81 3.66; H3 0.02 3.31 4.61; H4 1.36 2.53 3.69; H5 0.17 3.52 2.83; N6 -0.54 1.64 3.41; C7 -1.94 2.06 3.25; H8 -2.02 2.76 2.41; H9 -2.31 2.55 4.17; H10 -2.57 1.19 3.02; C11 -0.45 0.58 4.45; H12 -1.37 0.55 5.05; H13 0.38 0.80 5.14; C14 -0.26 -0.74 3.73; H15 -1.24 -0.77 2.41; H16 -0.79 -1.60 4.15; N17 1.08 -1.06 3.31; C18 1.31 -2.51 3.20; H19 0.46 -2.99 2.69; H20 1.43 -2.95 4.21; H21 2.21 -2.70 2.61; C22 2.25 -0.39 3.88; H23 3.12 -0.65 3.26; H24 2.44 -0.72 4.92; H25 2.14 0.70 3.85; Co(s) 1.24 -0.73 0.01; Co(s) -0.04 1.48 0.02; Co(s) -1.33 -0.73 0.10"}}, "run_times": ["a search for a fragment's poses with the learned potential PET-MAD (89 atoms): 825 s on 16 vCPUs (AMD EPYC).", "a search for a step's saddles with the learned potential PET-MAD (89 atoms): 1,523 s on 16 vCPUs (AMD EPYC).", "rev-vdW-DF2 search for a saddle and its ends in our DFT code, with the learned potential PET-MAD choosing the steps, 2 runs (89 atoms): 1,218 to 4,437 s each on 16 vCPUs (AMD EPYC, Intel Xeon).", "rev-vdW-DF2 relaxation of a slab in our DFT code (64 atoms): 82 s on 16 vCPUs (Intel Xeon).", "rev-vdW-DF2 single point on a slab in our DFT code, with a search for lower electronic states, 3 runs (64 to 89 atoms): 125 to 431 s each on 16 vCPUs (AMD EPYC, Intel Xeon).", "r²SCAN+rVV10 single point on a slab in our DFT code, with a search for lower electronic states, 2 runs (64 to 89 atoms): 301 to 1,447 s each on 16 vCPUs (AMD EPYC, Intel Xeon).", "optB88-vdW single point on a slab in our DFT code, with a search for lower electronic states, 2 runs (64 to 89 atoms): 136 to 681 s each on 16 vCPUs (AMD EPYC, Intel Xeon).", "RPBE single point on a slab in our DFT code, with a search for lower electronic states, 2 runs (64 to 89 atoms): 103 to 158 s each on 16 vCPUs (AMD EPYC).", "searches for saddles and their ends with a learned potential, and not DFT (89 atoms): 23 s on one shared H100.", "rev-vdW-DF2 force constants of an adsorbate by finite differences in our DFT code, 5 runs (89 atoms): 593 to 1,697 s each on 16 vCPUs (AMD EPYC, Intel Xeon)."]}